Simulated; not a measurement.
{"formula": "Y2Fe2CP2", "space_group": "C2/m", "property": "electric field gradients and quadrupole couplings", "method": {"name": "r²SCAN", "program": "dft", "known_error": "In our tests on 74 crystals, none a known magnet or with a U, 83 quadrupole couplings lay typically 10% from the measured ones, but small ones can be far off, and in four salts with nearly degenerate d orbitals Fe's Mössbauer splittings were mostly 1.6 to 3 times too large."}, "notes": ["The gradients are for atoms at rest. Vzz is the tensor's principal value of largest size.", "The gradients are those of the magnetic state, whose order, uneven filling of the orbitals or slight distortion can give a site a gradient or an asymmetry that the structure's symmetry forbids. Where it makes a site's atoms differ, the largest is given.", "The remaining notes are on the crystal's structure and ground state.", "r²SCAN puts the magnetic metals Cr, Fe and Co too low in energy beside many of their compounds, so one that has been made can seem unstable, most of all where that element is among its competing phases.", "r²SCAN can give a metal moments that are too large, or that the real one lacks, and can choose the wrong order."], "caution": "Some of these results are doubtful; see the notes after them.", "structure": {"cell": {"a": 10.636, "b": 3.751, "c": 6.591, "beta": 125.21}, "sites": [["Y", "4i", 0.4407, 0, 0.697], ["Fe", "4i", 0.1935, 0, 0.0812], ["C", "2a", 0, 0, 0], ["P", "4i", 0.1797, 0, 0.722]], "relaxed_in": "r²SCAN", "starting_structure": "a calculated one, made by putting other elements into a structure from the Materials Project or the Crystallography Open Database and relaxing it with the learned potential PET-OMat"}, "values": {"sites": {"Y": {"Vzz_1e21_V_per_m2": 3.84, "asymmetry": 0.6}, "Fe": {"Vzz_1e21_V_per_m2": 1.77, "asymmetry": 1.0}, "C": {"Vzz_1e21_V_per_m2": -2.27, "asymmetry": 0.29, "Vzz_axis": "towards a neighbouring Fe"}, "P": {"Vzz_1e21_V_per_m2": 2.91, "asymmetry": 0.3}}}, "ground_state": {"method": "r²SCAN", "program": "dft", "energy_above_hull_meV_per_atom": 176, "magnetic_order": "antiferromagnetic"}, "notes_on_the_results": {"notes": ["By Löwdin's projections, C's p orbital along the axis of Vzz holds 1.19 electrons, and the two across it 1.13 each on average. These counts move charge from anions to cations, so they compare only between sites with like neighbours, and to about 0.03 electron. In our tests an imbalance of under 0.2 electron followed the gradient poorly.", "At Y, Fe and P, a coarser mesh of k-points may change the gradient by up to a quarter, or by 0.04 × 10²¹ V/m² where it is small.", "Where the asymmetry is near 1, Vzz's sign and axis say little.", "The remaining notes are on the crystal's structure and ground state.", "In its magnetic order, a distortion shifts atoms by up to 0.01 Å, which is averaged out in the structure that is given."]}, "run_times": {"this_property": ["r²SCAN single point with electric field gradients, 2 runs (14 atoms, spin-polarised): 58 s (504 k-points) and 5.0 min (968 k-points) on 16 vCPUs (AMD EPYC).", "r²SCAN single point (14 atoms, 480 k-points, spin-polarised): 3.1 min on 16 vCPUs (AMD EPYC).", "Together these used 2.4 vCPU-hours."]}}